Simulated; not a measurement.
{"formula": "Sr3Ag2In4", "space_group": "C2/m", "property": "electric field gradients and quadrupole couplings", "method": {"name": "r²SCAN", "program": "dft", "known_error": "In our tests on 74 crystals, 83 quadrupole couplings of various elements lay typically 10% from the measured ones, and within 25% four times in five, though small ones can be far off."}, "notes": ["The gradients are for atoms at rest. Vzz is the tensor's principal value of largest size. A coupling is the size of eQVzz/h, for the isotope's tabulated quadrupole moment Q (Stone, IAEA, INDC(NDS)-0833, 2021). A site's number counts its element's sites in the structure's order.", "Spin–orbit coupling is left out, which can move the gradients at and beside In. In our tests it moved some heavy elements' by next to nothing, and Bi's in Bi₂Se₃ by over half."], "caution": "Some of these results are doubtful; see the notes after them.", "structure": {"cell": {"a": 11.835, "b": 4.913, "c": 9.584, "beta": 112.77}, "sites": [["Sr", "2a", 0, 0, 0], ["Sr", "4i", 0.3181, 0, 0.3567], ["Ag", "4i", 0.4066, 0, 0.7362], ["In", "4i", 0.0187, 0, 0.3564], ["In", "4i", 0.2574, 0, 0.9165]], "relaxed_in": "r²SCAN", "starting_structure": "a calculated one from the Alexandria database"}, "values": {"sites": {"Sr1": {"Vzz_1e21_V_per_m2": -1.92, "asymmetry": 0.66, "isotope": "87Sr", "quadrupole_coupling_size_MHz": 14.2, "highest_NQR_line_MHz": 2.27}, "Sr2": {"Vzz_1e21_V_per_m2": 2.12, "asymmetry": 0.34, "isotope": "87Sr", "quadrupole_coupling_size_MHz": 15.7, "highest_NQR_line_MHz": 2.58}, "Ag": {"Vzz_1e21_V_per_m2": 14.1, "asymmetry": 0.03}, "In1": {"Vzz_1e21_V_per_m2": 6.91, "asymmetry": 0.35, "Vzz_axis": "at 85° to its shortest bond (to Ag)", "isotope": "115In", "quadrupole_coupling_size_MHz": 129, "highest_NQR_line_MHz": 21.3}, "In2": {"Vzz_1e21_V_per_m2": 9.74, "asymmetry": 0.0, "Vzz_axis": "at 87° to its shortest bond (to Ag)", "isotope": "115In", "quadrupole_coupling_size_MHz": 182, "highest_NQR_line_MHz": 30.3}}}, "ground_state": {"method": "r²SCAN", "program": "dft", "energy_above_hull_meV_per_atom": 8, "magnetic_order": "none"}, "notes_on_the_results": {"notes": ["By Löwdin's projections, In1's p orbital along the axis of Vzz holds 0.73 electrons, and the two across it 0.84 each on average; In2's p orbital along the axis of Vzz holds 0.66 electrons, and the two across it 0.80 each on average. These counts move charge from anions to cations, so they compare only between sites with like neighbours, and to about 0.03 electron. In our tests an imbalance of under 0.2 electron followed the gradient poorly.", "At Sr1, Sr2 and Ag, a coarser mesh of k-points may change the gradient by up to a quarter, or by 0.04 × 10²¹ V/m² where it is small."]}, "run_times": {"this_property": ["r²SCAN single point with electric field gradients, 2 runs (9 atoms): 21 s (810 k-points) and 32 s (1,512 k-points) on 16 vCPUs (AMD EPYC).", "r²SCAN single point (9 atoms, 384 k-points): 14 s on 16 vCPUs (AMD EPYC).", "Together these used 18 vCPU-minutes."]}}